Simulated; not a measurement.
{"formula": "La5Si2As", "space_group": "I4/mcm", "property": "a calculation that gave no result", "of": {"calculation": "magnetocrystalline anisotropy", "settings": {"functional": "r2SCAN", "self-consistent": false}}, "method": {"name": "magnetocrystalline anisotropy, for the crystal as relaxed in r²SCAN", "program": "dft"}, "notes": ["The remaining notes are on the crystal's structure and ground state.", "r²SCAN can give a metal moments that are too large, or that the real one lacks, and can choose the wrong order."], "structure": {"cell": {"a": 8.011, "c": 14.096}, "sites": [["La", "4c", 0, 0, 0], ["La", "16l", 0.1754, 0.6754, 0.1454], ["Si", "8h", 0.3874, 0.8874, 0], ["As", "4a", 0, 0, 0.25]], "relaxed_in": "r²SCAN", "starting_structure": "a calculated one from the Alexandria database"}, "ground_state": {"method": "r²SCAN", "program": "dft", "energy_above_hull_meV_per_atom": 43, "magnetic_order": "ferromagnetic"}, "notes_on_the_results": {"notes": ["The anisotropy is not settled, since the spins' response to spin–orbit coupling could not be solved."]}, "run_times": {"this_calculation": ["r²SCAN single point with force-theorem magnetic anisotropy, stopped by an error (16 atoms, 5×5×5 k-mesh, spin-polarised): 67 s on 16 vCPUs (AMD EPYC)."]}}